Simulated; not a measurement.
{"formula": "Na3WO4Cl", "space_group": "P4/nmm", "property": "each d shell's own U and V, and the gap and moments with them", "method": {"name": "linear response for U and V, starting from the crystal as relaxed in r²SCAN", "program": "dft", "settings": {"element": "W"}, "run_in": "PBEsol+U+V", "as_run": ["The DFT code calculated U and V by linear response in PBEsol, without spin and with no atom moved, and repeated that until they were self-consistent."], "by_quantity": ["band gap: PBEsol with its own U and V"], "in_general": "U, the repulsion within a d shell, and V, that with the ligands' p shells, come from their occupations' response to shifted levels, self-consistently in PBEsol, on the ground state's structure and magnetic order. A U belongs to its functional and orbitals, here the 2+ ions'. Gaps missed measured ones by 0.7 eV on average. A 3d oxide's valence top can be falsely O p, as in LiCoO₂. The DFT code calculates the states, their responses and each U and V. Our own scripts take means, gaps and orbitals' shares from its outputs, and the middle of any V that it gives only as a range.", "caveats": ["U and V are calculated, but the orbitals on which they act were chosen here partly for giving gaps nearer to some measured ones, perhaps including this crystal's."]}, "notes": ["The DFT code calculated U and V by linear response in PBEsol, without spin and with no atom moved, and repeated that until they were self-consistent."], "values": {"mean_U_by_linear_response_in_eV": 2.29, "mean_V_to_the_ligands_by_linear_response_in_eV": 0.79, "band_gap_by_PBEsol+U+V_in_eV": 4.69, "largest_moment_of_an_atom_by_PBEsol+U+V_in_μB": 0, "d_share_of_the_valence-band_top_by_PBEsol+U+V_in_%": 0}, "structure": {"origin_choice": 2, "cell": {"a": 7.466, "c": 5.31}, "sites": [["Na", "2c", 0.25, 0.25, 0.3536], ["Na", "4d", 0, 0, 0], ["W", "2b", 0.75, 0.25, 0.5], ["O", "8i", 0.25, 0.5593, 0.298], ["Cl", "2c", 0.25, 0.25, 0.8386]], "relaxed_in": "r²SCAN", "starting_structure": "a measured one from the Crystallography Open Database"}, "notes_on_the_results": {"notes": ["U: W 2.29 eV. V: W–O 0.79 eV at 1.78 Å.", "Raising the d levels of one W atom drives electrons out of its shell at 0.417 per eV with the potential held, and at 0.174 once the other electrons have responded. U is roughly the difference of those two rates' reciprocals.", "Occupations of the natural d orbitals, out of 1: W, 3.76 electrons, 0.39 × 3, 0.36 × 2 of each spin.", "Band gap: U and V give 4.69 eV, the same U alone gives 4.63 eV, and plain PBEsol gives 4.63 eV.", "Within 0.3 eV of the k-mesh's band edges, the valence band is 86% O p and 13% Cl p, and the conduction band 7% W d and 91% other orbitals. Here d is counted on the 2+ ions' orbitals, and the other orbitals are all the rest, such as s bands and the other cations' empty shells."]}, "run_times": {"this_calculation": ["PBEsol+U+V self-consistent Hubbard parameters by DFPT with ground states and bands (18 atoms, 8 k-points, 8-point q-mesh): 3.2 min on 16 vCPUs (Intel Xeon)."]}}